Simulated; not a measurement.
{"formula": "CaF2", "space_group": "Fm-3m", "property": "the elastic constants, and the bulk, shear and Young's moduli", "method": {"name": "small strains, starting from the crystal as relaxed in PBEsol", "program": "our DFT code", "run_in": "PBEsol", "as_run": ["Our DFT code strained the relaxed crystal, in PBEsol."], "in_general": "The cell is strained slightly along each independent direction, its atoms are relaxed, and the elastic constants are read from the stresses, in the ground state's own method and magnetic order. The moduli are Hill's means for a dense polycrystal at 0 K. They say how a perfect crystal gives at first, and nothing of when it yields or breaks. Our DFT code, VASP or ABINIT gives the forces and stresses, and our own scripts fit the constants to them. Outside our DFT code they also relax the atoms, and they correct VASP's stress for its cutoff."}, "notes": ["Our DFT code strained the relaxed crystal, in PBEsol."], "values": {"bulk_modulus_in_GPa": 87, "shear_modulus_in_GPa": 42, "Young's_modulus_in_GPa": 108}, "structure": {"cell": {"a": 5.42}, "sites": [["Ca", "4a", 0, 0, 0], ["F", "8c", 0.25, 0.25, 0.25]], "relaxed_in": "PBEsol", "starting_structure": "a measured one from the Crystallography Open Database"}, "notes_on_the_results": {"notes": ["Elastic constants in GPa (atoms relaxed under strains of about 1%): C₁₁ = 166, C₁₂ = 46.7, C₄₄ = 32.9.", "A polycrystal, by Hill's mean: bulk modulus 86.6 GPa, shear modulus 41.9 GPa, Young's modulus 108 GPa, Poisson's ratio 0.29."]}, "run_times": {"this_calculation": ["Our DFT code, PBEsol relaxation in a fixed cell for the elastic constants, 2 runs (3 atoms, 432 k-points, 3 steps): 3 s each on 4 vCPUs (Intel Xeon)."]}}